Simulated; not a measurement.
{"formula": "PrP", "space_group": "Fm-3m", "property": "Bader charges", "method": {"name": "r²SCAN+rVV10, with Bader's analysis of the density", "program": "our DFT code", "known_error": "In our tests on ten compounds of lanthanides with 4f in the core, our DFT code's charge on the lanthanide was 0.03 to 0.08 e higher than VASP's, and no other element's differed by more."}, "notes": ["A Bader charge is not an oxidation state: in a salt it's usually smaller, and in an alloy it also counts how the atoms share the space.", "Our own script averages the atoms' charges, and gives any maximum of the density on a bond between two like atoms of a non-metal or metalloid to those atoms.", "Electrons between the atoms, as in an electride, count as an atom's unless the density has a maximum there.", "The remaining notes are on the crystal's structure and ground state.", "Pr is calculated as trivalent, with its 4f electrons held in the core, so their moment and levels are left out. Its PAW file is pslibrary's, regenerated with an added f projector that was set by agreement with VASP."], "values": {"mean_charges_e": {"Pr": 1.72, "P": -1.72}, "mean_basin_volumes_Å3": {"Pr": 20.7, "P": 31.8}}, "structure": {"cell": {"a": 5.943}, "sites": [["Pr", "4a", 0, 0, 0], ["P", "4b", 0.5, 0.5, 0.5]], "relaxed_in": "r²SCAN+rVV10", "starting_structure": "a measured one from the Crystallography Open Database"}, "ground_state": {"method": "r²SCAN+rVV10", "program": "our DFT code", "energy_above_hull_meV_per_atom": 0, "magnetic_order_without_4f_moments": "none"}, "run_times": {"this_property": ["Our DFT code, r²SCAN+rVV10 single point with Bader charges (2 atoms, 16×16×16 k-mesh): 6 s on 4 vCPUs (AMD EPYC)."]}}